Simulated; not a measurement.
{"formula": "NiGa(BO3)2", "space_group": "P-1", "property": "altermagnetism and spin splitting", "method": {"name": "r²SCAN+U (U = 2.4 eV on Ni)", "program": "dft", "known_error": "Its classing of a given order agreed with a second analysis for all 137 antiferromagnets in our tests, so it is as sure as the calculated order and structure."}, "notes": ["These values belong to the calculated collinear order, which may well not be the real one, and another order would have others.", "The remaining notes are on the crystal's structure and ground state.", "In our tests on oxides, the gap in r²SCAN with a U missed measured ones by 0.5 eV on average, and was about as often too wide as too narrow.", "r²SCAN+U can choose the wrong magnetic order, or give one to a crystal that really has none.", "With a U, an order of the d orbitals can distort a crystal far more than it really does."], "values": {"is_altermagnet": false, "largest_spin_moment_within_a_sphere_μB": 1.1}, "structure": {"cell": {"a": 4.498, "b": 4.539, "c": 5.34, "alpha": 89.67, "beta": 65.57, "gamma": 61.73}, "sites": [["Ni", "1a", 0, 0, 0], ["Ga", "1g", 0, 0.5, 0.5], ["B", "2i", 0.4901, 0.7566, 0.2446], ["O", "2i", 0.1947, 0.0555, 0.2426], ["O", "2i", 0.2045, 0.2399, 0.7551], ["O", "2i", 0.4808, 0.4617, 0.2578]], "relaxed_in": "r²SCAN+U (U = 2.4 eV on Ni)", "starting_structure": "a calculated one from the Alexandria database"}, "ground_state": {"method": "r²SCAN+U", "program": "dft", "energy_above_hull_meV_per_atom": 60, "magnetic_order": "antiferromagnetic"}, "notes_on_the_results": {"notes": ["In the calculated order, spins are opposed in all of the Ni–Ni pairs at 4.50 Å and in all at 4.54 Å. The real crystal's pattern can be another.", "It isn't an altermagnet, since a translation takes one spin's atoms to the other's, which makes the two spins' bands the same at every k-point. None of the orders that were searched is one.", "The remaining notes are on the crystal's structure and ground state.", "The crystal's relaxation began in space group R-3 with 10 atoms in the primitive cell, and didn't keep that symmetry."]}}